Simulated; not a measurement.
{"formula": "PNF2", "space_group": "Cmc2_1", "property": "Seebeck coefficient against doping and temperature", "of": {"carriers": "holes"}, "method": {"name": "Boltzmann equation at a constant relaxation time, on r²SCAN's bands with spin–orbit coupling and without rVV10", "program": "The DFT code and BoltzTraP2 26.3.1"}, "notes": ["BoltzTraP2 interpolated the bands from 237 k-points that symmetry leaves distinct, and misses further points near the edges by about 1 meV.", "Each mass is that of one parabolic band with as many holes and the same conductivity or Seebeck coefficient.", "While one sign of carrier conducts, the coefficient depends on how the relaxation time changes with energy, and not on its length. The second set of values has scattering in proportion to the density of states, which in doped crystals missed measurements by more, nearly always falling short, and sometimes had the wrong sign.", "Doping only moves the Fermi level in the static crystal's bands, which is crude at 10²¹ per cm³. Phonon drag and polarons are left out, and whether the crystal can be so doped or so heated isn't calculated.", "The remaining notes are on the crystal's structure and ground state.", "The gap of a halide in r²SCAN+rVV10 is typically 25 to 35% too narrow, by our tests."], "caution": "Some of these results are doubtful; see the notes after them.", "structure": {"cell": {"a": 8.373, "b": 5.143, "c": 4.907}, "sites": [["P", "4a", 0, 0.144, 0], ["N", "4a", 0, 0.0999, 0.3135], ["F", "8b", 0.1399, 0.3279, 0.9304]], "relaxed_in": "r²SCAN+rVV10", "starting_structure": "a calculated one from the Materials Project"}, "values": {"net_doping_per_cm3": [1e+18, 1e+19, 1e+20, 1e+21], "seebeck_coefficient_microvolt_per_K": {"300 K": [789, 590, 393, 200], "600 K": [853, 654, 456, 258], "900 K": [881, 683, 484, 286]}, "seebeck_coefficient_with_scattering_by_density_of_states_microvolt_per_K": {"300 K": [751, 553, 357, 179], "600 K": [853, 655, 457, 264], "900 K": [899, 701, 503, 306]}, "seebeck_coefficient_by_axis_microvolt_per_K": {"a": {"300 K": [769, 571, 372, 167], "600 K": [795, 597, 398, 195], "900 K": [811, 612, 414, 211]}, "b": {"300 K": [739, 541, 343, 150], "600 K": [795, 597, 398, 199], "900 K": [818, 620, 422, 221]}, "c": {"300 K": [794, 596, 398, 205], "600 K": [857, 659, 460, 262], "900 K": [885, 686, 488, 289]}}, "conductivity_over_relaxation_time_1e18_per_ohm_m_s": {"300 K": [0.01, 0.1, 0.99, 9.6], "600 K": [0.009, 0.09, 0.9, 8.9], "900 K": [0.0085, 0.085, 0.85, 8.4]}, "conductivity_over_relaxation_time_by_axis_1e18_per_ohm_m_s": {"a": {"300 K": [0.00042, 0.0042, 0.042, 0.4], "600 K": [0.00028, 0.0028, 0.028, 0.25], "900 K": [0.00019, 0.0019, 0.019, 0.18]}, "b": {"300 K": [0.0028, 0.028, 0.28, 2.3], "600 K": [0.0017, 0.017, 0.17, 1.5], "900 K": [0.0012, 0.012, 0.12, 1.1]}, "c": {"300 K": [0.027, 0.27, 2.7, 26], "600 K": [0.025, 0.25, 2.5, 25], "900 K": [0.024, 0.24, 2.4, 24]}}, "fermi_level_below_the_valence_band_top_eV": {"300 K": [-0.18, -0.12, -0.06, 0.01], "600 K": [-0.4, -0.28, -0.16, -0.04], "900 K": [-0.64, -0.46, -0.28, -0.1]}, "conductivity_mass_in_electron_masses": {"300 K": [2.8, 2.8, 2.8, 2.9], "600 K": [3.1, 3.1, 3.1, 3.2], "900 K": [3.3, 3.3, 3.3, 3.3]}, "seebeck_mass_in_electron_masses": {"300 K": [9.8, 9.8, 9.8, 9.6], "600 K": [8.1, 8.1, 8.1, 7.8], "900 K": [6.7, 6.7, 6.7, 6.5]}, "highest_power_factor_over_relaxation_time_1e10_W_per_m_K2_s": {"300 K": 38, "600 K": 59, "900 K": 69}, "doping_at_that_power_factor_per_cm3": {"300 K": 1e+21, "600 K": 1e+21, "900 K": 1e+21}, "seebeck_coefficient_at_that_power_factor_microvolt_per_K": {"300 K": 200, "600 K": 258, "900 K": 286}, "gap_of_these_bands_eV": 6.62}, "ground_state": {"method": "r²SCAN+rVV10", "program": "dft", "energy_above_hull_meV_per_atom": 0, "magnetic_order": "none"}, "notes_on_the_results": {"notes": ["The bands have a gap of 6.62 eV, against a gap of 6.62 eV without spin–orbit coupling.", "Within 0.3 eV of their top, the valence bands have maxima at Γ (one valley) and at a point near k = (0.01, 0.63, 0) (2 valleys, 0.01 eV lower). Here k is in the reciprocal axes of the conventional cell. Valleys with a barrier of under 15 meV between them count as one.", "The values without an axis are for grains of all orientations side by side. It can conduct under 5% as well along a and along b as it does at best, so the coefficient there is of little use.", "The highest power factor is sought among the dopings of 10¹⁷ to 10²¹ per cm³ that give the coefficient the carriers' own sign, and leave the Fermi level within 0.5 eV of the gap. At 300, 600 and 900 K it is still rising at one of those limits."], "on_the_method": {"known_error": "In our only tests with gaps over 1 eV in r²SCAN, on three oxides and TiCoSb, whose gaps reach 2.2 eV, it fell short of all 14 measured coefficients, typically by a third."}}, "run_times": {"this_property": ["r²SCAN single point, 2 runs (8 atoms): 6 s (96 k-points) and 10 s (392 k-points) on 4 vCPUs (AMD EPYC).", "r²SCAN single point with band energies, 2 runs (8 atoms, 96 k-points): 6 s (bands at 12 k-points) and 12 s (bands at 113 k-points) on 4 vCPUs (AMD EPYC).", "r²SCAN+SOC single point with band energies, 2 runs (8 atoms, 96 k-points): 11 s (bands at 80 k-points) and 17 s (bands at 176 k-points) on 16 vCPUs (AMD EPYC).", "r²SCAN+SOC single point with band energies (8 atoms, 96 k-points, bands at 13 k-points): 12 s on 4 vCPUs (AMD EPYC).", "BoltzTraP2, band interpolation and Boltzmann transport (8 atoms, 12 bands, 237 irreducible k-points): 8 s on 4 vCPUs (AMD EPYC).", "BoltzTraP2, band interpolation and search for valleys (8 atoms, 12 bands, 237 irreducible k-points): 4 s on 4 vCPUs (AMD EPYC).", "Together these used 11 vCPU-minutes."]}}